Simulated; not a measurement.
{"formula": "C7H17EuO11", "space_group": "P-1", "property": "magnetic ground state among collinear orders", "method": {"name": "r²SCAN+rVV10", "program": "dft", "known_error": "On compounds whose moments are Eu's in our tests, it told rightly whether a magnet has a net moment or is an antiferromagnet in 40 of 65, gave a net moment to 25 of the 51 antiferromagnets, and gave moments to all 6 that have no magnetic order. Its competing phases and elements may have used one too. Put on one zero, their energies agreed within 0.13 meV per atom in nine of ten, but about one magnetic run in fifty ended in another state."}, "notes": ["The moments are spins alone, and a site's is that within a sphere whose radius is about 0.4 of its atom's shortest bond.", "r²SCAN puts Eu's filled 4f levels too high, which narrows the gap of a compound of divalent Eu or closes it, and its volume can be 5% too small. It also binds trivalent Eu too weakly, by about 0.6 eV for each Eu atom beyond its usual error, in our test against measurement.", "Beside the open 4f shell of trivalent Ce, Eu or Yb, the gap in r²SCAN+rVV10 usually opens at the 4f levels, and was 4 to 8 times too narrow in our tests on five oxides."], "caution": "Some of these results are doubtful; see the notes after them.", "values": {"magnetic_order": "ferromagnetic", "kind_of_order_is_decided_in_this_method": false, "net_moment_μB_per_formula_unit": 6.0, "magnetisation_T": 0.23, "site_moments_μB": {"Eu": 5.96}, "list_of_orders": [{"order": "spins opposed in none of the Eu–Eu pairs at 4.04 Å, all at 6.15 Å, all at 6.65 Å and all at 8.57 Å", "energy_meV_per_magnetic_atom": 0.0}, {"order": "spins opposed in none of the Eu–Eu pairs at 4.04 Å, none at 6.15 Å, all at 6.65 Å and none at 8.57 Å", "energy_meV_per_magnetic_atom": 0.0}, {"order": "spins opposed in none of the Eu–Eu pairs at 4.04 Å, all at 6.15 Å, all at 6.65 Å and none at 8.57 Å", "energy_meV_per_magnetic_atom": 0.0}, {"order": "parallel spins", "energy_meV_per_magnetic_atom": 0}, {"order": "spins opposed in all of the Eu–Eu pairs at 4.04 Å, all at 6.15 Å, all at 6.65 Å and none at 8.57 Å", "energy_meV_per_magnetic_atom": 1.1}]}, "structure": {"cell": {"a": 8.046, "b": 8.876, "c": 9.813, "alpha": 86.13, "beta": 72.54, "gamma": 67.62}, "sites": [["Eu", "2i", 0.0689, 0.2869, 0.0979], ["H", "2i", 0.0816, 0.5178, 0.619], ["H", "2i", 0.0936, 0.3444, 0.4095], ["H", "2i", 0.0681, 0.795, 0.448], ["H", "2i", 0.1533, 0.955, 0.4098], ["H", "2i", 0.2046, 0.9333, 0.9886], ["H", "2i", 0.2107, 0.2233, 0.587], ["H", "2i", 0.224, 0.5444, 0.2838], ["H", "2i", 0.244, 0.0401, 0.8597], ["H", "2i", 0.3451, 0.2954, 0.4716], ["H", "2i", 0.3379, 0.8314, 0.1645], ["H", "2i", 0.3564, 0.8523, 0.6766], ["H", "2i", 0.3836, 0.6708, 0.709], ["H", "2i", 0.413, 0.5271, 0.1318], ["H", "2i", 0.4089, 0.2239, 0.2237], ["H", "2i", 0.4329, 0.6107, 0.4052], ["H", "2i", 0.4824, 0.1002, 0.0984], ["H", "2i", 0.4647, 0.7981, 0.3711], ["C", "2i", 0.039, 0.0302, 0.7], ["C", "2i", 0.1171, 0.8679, 0.363], ["C", "2i", 0.1509, 0.6539, 0.1011], ["C", "2i", 0.2757, 0.6134, 0.1961], ["C", "2i", 0.298, 0.7581, 0.2529], ["C", "2i", 0.3547, 0.3865, 0.7912], ["C", "2i", 0.4579, 0.6946, 0.3219], ["O", "2i", 0.0119, 0.3726, 0.3469], ["O", "2i", 0.0185, 0.9117, 0.77], ["O", "2i", 0.0738, 0.5568, 0.0896], ["O", "2i", 0.1248, 0.7798, 0.0298], ["O", "2i", 0.1853, 0.0626, 0.6791], ["O", "2i", 0.2153, 0.3206, 0.5324], ["O", "2i", 0.2576, 0.0176, 0.9556], ["O", "2i", 0.263, 0.5381, 0.7878], ["O", "2i", 0.306, 0.2949, 0.8841], ["O", "2i", 0.3647, 0.1774, 0.1604], ["O", "2i", 0.4528, 0.7433, 0.6746]], "relaxed_in": "r²SCAN+rVV10", "starting_structure": "a measured one from the Crystallography Open Database"}, "ground_state": {"method": "r²SCAN+rVV10", "program": "dft", "energy_above_hull_meV_per_atom": 60}, "notes_on_the_results": {"notes": ["By their coarse meshes of k-points, the list's energies can be several meV off.", "Its Eu has a moment of about 6 μB, which marks it as trivalent, or nearly so. The real trivalent ion has no moment in its ground state, since its orbital moment, which is left out here, cancels its spin. r²SCAN+rVV10 also puts its one empty majority-spin 4f level at or just above the Fermi level, which closes any real gap or makes it far too narrow.", "The magnetic order is undecided, since the lowest states are too close to rank with confidence. One of them has opposed spins and no net moment, and the values are for another.", "This is the lowest state found from 16 collinear starts. The list's distances and energies, per Eu, are from rougher runs with fewer k-points, on the structure relaxed from parallel spins. With the full k-points, and relaxed only where that promised a gain, the best other state lies within 0.1 meV per Eu of it. In the rougher runs, an opposed order at +1.1 meV per Eu has a gap in r²SCAN+rVV10 that is 0.05 eV wider than parallel spins'. The list leaves out further states, from 0.0 up."]}}